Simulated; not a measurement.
{"formula": "Nb2Rh2GaBi", "space_group": "I-42d", "property": "spin–orbit splittings at the band edges", "method": {"name": "r²SCAN with spin–orbit coupling", "program": "dft", "known_error": "In our tests on 11 semiconductors with no atom heavier than tellurium, r²SCAN's split-off energies were typically 5% under the measured ones (in Carrier and Wei, arXiv:cond-mat/0403409), while its gaps are usually too narrow, and its spin splittings have had only one test against measurement (Sakano et al., arXiv:1205.3005)."}, "notes": ["The bands, and so the gap, were made self-consistent with spin–orbit coupling, with no atom moved.", "The remaining notes are on the crystal's structure and ground state.", "In an intermetallic compound, boride, carbide or silicide of a transition metal, the gap in r²SCAN can be too wide as well as too narrow."], "values": {"r²SCAN_gap_without_the_coupling_eV": 0.67, "r²SCAN_gap_with_the_coupling_eV": 0.64, "valence_top_at": "Γ", "conduction_bottom_at": "Γ", "valence_spin_splitting_meV": 0, "valence_spin_splitting_coefficient_α_eV_Å": 0.06, "conduction_spin_splitting_meV": 0, "conduction_spin_splitting_coefficient_α_eV_Å": "under 0.05"}, "structure": {"cell": {"a": 6.135, "c": 12.218}, "sites": [["Nb", "8c", 0, 0, 0.2425], ["Rh", "8d", 0.2362, 0.25, 0.125], ["Ga", "4a", 0, 0, 0], ["Bi", "4b", 0, 0, 0.5]], "relaxed_in": "r²SCAN", "starting_structure": "a calculated one from the Open Quantum Materials Database"}, "ground_state": {"method": "r²SCAN", "program": "dft", "energy_above_hull_meV_per_atom": 49, "magnetic_order": "none"}, "notes_on_the_results": {"notes": ["Without the coupling, neither edge is a threefold level that lies clear of the other bands, so no split-off energy is given.", "Spins at the valence edge: the band's two branches lie within 1 meV of each other. Near Γ they part by 2αk, with a linear coefficient α of 0.06 eV Å across [0 0 1] and next to nothing along it. The two branches carry next to no spin.", "Spins at the conduction edge: the band's two branches lie within 1 meV of each other. Near Γ they have no splitting that is linear in k, or one with a coefficient under 0.05 eV Å. The fit gives about 0.041, which is too small to be resolved here."]}, "run_times": {"this_property": ["r²SCAN+SOC single point with band energies (12 atoms, 75 k-points, with a search for the band edges over many further k-points): 38 s on 16 vCPUs (AMD EPYC)."]}}